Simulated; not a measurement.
{"formula": "Nb3CuN", "space_group": "Cmcm", "property": "plasma frequency and Fermi velocity", "method": {"name": "r²SCAN", "program": "The DFT code and BoltzTraP2 26.3.1", "known_error": "In our tests on 28 metals, its plasma frequencies missed the measured ones by 13% in the median and were mostly too high, most of all in the magnets Fe and FeSn, at 1.7 and 2.6 times the measured."}, "notes": ["BoltzTraP2 interpolated the bands from 684 irreducible k-points. The sums over the Fermi surface are at 300 K, without spin–orbit coupling. The plasma frequency is Drude's, unscreened. All electrons are taken to have one mean free path λ, which isn't calculated. Correlations that make electrons heavier are left out."], "values": {"plasma_frequency_eV": 3.08, "rms_fermi_velocity_1e5_m_per_s": 2.85, "resistivity_times_mean_free_path_1e-16_ohm_m2": 15.7, "lowest_plasma_frequency_eV": 2.74, "highest_plasma_frequency_eV": 3.51, "resistivity_times_mean_free_path_along_best_axis_1e-16_ohm_m2": 12.3, "resistivity_times_mean_free_path_along_worst_axis_1e-16_ohm_m2": 18.3}, "structure": {"cell": {"a": 3.192, "b": 10.593, "c": 8.351}, "sites": [["Nb", "4c", 0, 0.0497, 0.25], ["Nb", "8f", 0, 0.3663, 0.0479], ["Cu", "4c", 0, 0.7467, 0.25], ["N", "4a", 0, 0, 0]], "relaxed_in": "r²SCAN", "starting_structure": "a calculated one from the Alexandria database"}, "ground_state": {"method": "r²SCAN", "program": "dft", "energy_above_hull_meV_per_atom": 69, "magnetic_order": "none"}, "notes_on_the_results": {"notes": ["The plasma frequency is 3.51 eV along a, 2.94 along b and 2.74 along c, with a root mean square of 3.08. On their own k-mesh, these sums have 0.63 states per eV and atom at the Fermi level.", "The resistivity times λ is 12.3 × 10⁻¹⁶ Ω m² along a, 18.0 along c and 18.3 along b, with a harmonic mean of 15.7."]}, "run_times": {"this_property": ["r²SCAN single point with band energies, 5 runs (10 atoms, 324 k-points): from 7 s (bands at 114 k-points) to 14 s (bands at 320 k-points) on 16 vCPUs (AMD EPYC), summing to 59 s.", "BoltzTraP2, band interpolation and Boltzmann transport, 3 runs (10 atoms, 8 bands): from 3 s (114 irreducible k-points) to 5 s (684 irreducible k-points) on 4 vCPUs (AMD EPYC), summing to 11 s.", "Together these used 16 vCPU-minutes."]}}